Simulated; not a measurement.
{"material": "IrSn on 6H-SiC(000-1)", "family": "contacts to silicon carbide", "design": {"semiconductor": "6H-SiC", "face": "(000-1)", "contact": "IrSn"}, "name": "IrSn on 6H-SiC(000-1)", "semiconductor": "6H-SiC", "semiconductor_face": "(000-1)", "contact": "IrSn", "contact_structure": "relaxed from COD 1522618", "contact_space_group": "P6_3/mmc", "spin": "none, so any magnetic order is left out", "terminating_element": null, "segregated_element": null, "method": "Periodic cells of alternating semiconductor and contact, each with two interfaces and its own orientation of the contact, which takes the strain. The learned potential PET-MAD chose each cell's endings and arrangement. Our DFT code then relaxed all but the semiconductor's middle in r²SCAN (PAW, 480 eV). A barrier joins r²SCAN's Fermi level to the bulk's HSE06 band edges through the electrostatic potential in that middle, with spin–orbit coupling in the valence edge. It is the named face's, and the interface energy is the mean of that face's and the opposite one's. The interface energy is against the bulk semiconductor and the strained contact, whose strain energy is the learned potential's, at the chemical potentials given, which are in the middle of any range that is left free, and against the pure element for any added atoms. That with no reservoir has each cell at the potentials that favour it least, of those that the two crystals allow. A relaxation has settled once its forces are under 0.12 eV/Å and the next step promises under 0.03 eV, or once they are under 0.35 eV/Å and two steps have gained under 0.03 eV.", "check_against_measurements": {"summary": "This method failed its comparison with measurements on such contacts. Against 8 published barriers of cleanly laid or reacted contacts on bare 6H-SiC, it was 0.39 eV off (root mean square), and 0.18 eV too high on average. Seven more, on oxygen-covered 3C-SiC, were 0.71 eV too low. Over all 15, the difference between two contacts was 0.51 eV off, which is worse than the 0.41 eV of predicting none, and had the right sign in only 12 of 23 pairs that differ by 0.2 eV or more. Most compounds, and interface energies, are unchecked. The calculated gaps are 0.11 to 0.14 eV under the measured ones in Hara's thesis (Kyoto University). So these values are this method's, and aren't known to be a real contact's.", "properties": {}}, "notes": ["with one cell, the barrier is that of the arrangement found, and another search could give a different one", "on this polar face the barrier is rough, as the potential's slope in the semiconductor's middle is followed in a straight line to the face", "every interface is clean and at 0 K; the search lets the outer 3 to 4 Å of each crystal mix, which for a reactive metal can take up most or all of the contact, as that may be only 11 Å thick", "the search is short and can miss the lowest arrangement, and the barriers have no image lowering or band bending", "the k-mesh is shifted to leave out the zone's centre, so states at a band's very edge aren't sampled; a negative barrier means that the Fermi level lies in the band, and its size is rough", "VASP supplied the band edges' small steps from the k-mesh to the true extrema, and the spin–orbit shift", "the search could add or remove outer atoms, so the element that meets the contact needn't be the one that usually ends this face"], "electron_barrier_eV": 1.6, "hole_barrier_eV": 1.31, "hse06_band_gap_eV": 2.91, "interface_energy_J_per_m2": 1.24, "interface_energy_with_no_reservoir_J_per_m2": 1.81, "values_are": "means over the cells", "cells_without_a_result": 0, "barrier_standard_error_eV": 0.27, "barrier_standard_error_is": "from the 0.27 eV by which such a contact's cells usually scatter", "chemical_potentials_against_the_elements_eV": {"Si": -0.36, "C": -0.36, "Ir": -0.32, "Sn": -0.32}, "cells": [{"contact_face": "(0001)", "contact_strains_percent": [2.0, 2.0], "area_angstrom2": 57.4, "formula": "C55Ir20Si63Sn16", "electron_barrier_eV": 1.6, "hole_barrier_eV": 1.31, "interface_energy_J_per_m2": 1.24, "rough_electron_barrier_at_the_opposite_face_eV": 1.38, "k_mesh": [4, 4, 1], "largest_force_eV_per_angstrom": 0.071, "relaxation_settled": true, "thickest_mixed_layer_angstrom": 0.0, "contact_atoms": 36, "contact_atoms_over_3.6_angstrom_from_the_semiconductors": 20, "structure_from_the_learned_potential": {"lattice_angstrom": [[6.153, 5.329, 0.0], [-7.692, 2.664, 0.0], [6.345, 0.843, 34.502]], "species": ["Ir", "Ir", "Ir", "Ir", "Sn", "Sn", "Sn", "Sn", "Ir", "Ir", "Ir", "Ir", "Si", "Si", "Si", "Si", "Si", "Si", "Si", "C", "C", "C", "C", "C", "C", "Si", "Si", "Si", "Si", "Si", "Si", "C", "C", "C", "C", "C", "C", "C", "Si", "Si", "Si", "Si", "Si", "Si", "Si", "Si", "C", "C", "C", "C", "C", "C", "C", "Si", "Si", "Si", "Si", "Si", "Si", "Si", "C", "C", "C", "C", "C", "C", "C", "Si", "Si", "Si", "Si", "Si", "Si", "Si", "C", "C", "C", "C", "C", "C", "C", "Si", "Si", "Si", "Si", "Si", "Si", "Si", "C", "C", "C", "C", "C", "C", "C", "Si", "Si", "Si", "Si", "Si", "Si", "Si", "C", "C", "C", "C", "C", "C", "C", "Si", "Si", "Si", "Si", "Si", "Si", "Si", "C", "C", "C", "C", "C", "C", "C", "Si", "Si", "Si", "Si", "Si", "Si", "Si", "Ir", "Ir", "Ir", "Ir", "Sn", "Sn", "Sn", "Sn", "Ir", "Ir", "Ir", "Ir", "Sn", "Sn", "Sn", "Sn", "Ir", "Ir", "Ir", "Ir", "Sn", "Sn", "Sn", "Sn"], "cartesian_positions_angstrom": [[1.368, 2.7, -14.984], [4.652, 5.34, -14.858], [0.496, 6.447, -14.845], [-2.688, 4.15, -14.83], [-3.255, 1.74, -13.919], [-0.505, 4.381, -13.402], [-6.876, 2.974, -13.429], [3.692, 3.356, -13.374], [1.282, 2.706, -12.356], [4.574, 5.788, -12.079], [1.088, 6.132, -12.071], [-3.094, 3.678, -11.928], [-4.915, 4.531, -10.689], [-3.15, 1.73, -10.638], [-1.882, 4.266, -10.031], [1.398, 4.283, -10.456], [0.018, 1.826, -10.453], [-0.132, 7.047, -10.339], [4.523, 4.363, -10.301], [-1.598, 0.936, -9.83], [1.501, 6.202, -9.831], [-6.215, 3.49, -9.758], [-1.649, 6.154, -9.709], [2.999, 3.502, -9.722], [-0.148, 3.542, -9.674], [-1.549, 0.89, -7.908], [1.534, 6.212, -7.932], [-6.148, 3.549, -7.888], [3.058, 3.53, -7.854], [-0.012, 3.542, -7.826], [-1.559, 6.224, -7.825], [3.069, 5.329, -7.288], [-0.006, 0.014, -7.26], [-4.578, 2.674, -7.323], [-1.53, 2.638, -7.211], [0.002, 5.341, -7.25], [1.532, 2.652, -7.238], [-3.087, 5.352, -7.196], [-2.986, 3.607, -7.89], [-4.601, 2.669, -5.384], [-3.081, 5.332, -5.325], [-1.541, 2.656, -5.334], [0.004, 5.336, -5.351], [-0.003, 0.006, -5.355], [1.537, 2.66, -5.347], [3.074, 5.332, -5.366], [-6.147, 3.546, -4.732], [3.07, 3.559, -4.718], [-3.077, 3.552, -4.717], [-1.536, 6.222, -4.718], [-1.542, 0.881, -4.717], [-0.0, 3.555, -4.719], [1.543, 6.225, -4.732], [-6.153, 3.553, -2.831], [3.077, 3.553, -2.831], [-3.077, 3.553, -2.831], [-1.538, 6.217, -2.831], [-1.538, 0.888, -2.831], [0.0, 3.553, -2.831], [1.538, 6.217, -2.831], [0.0, 1.776, -2.204], [1.538, 4.441, -2.204], [-4.615, 4.441, -2.204], [4.615, 4.441, -2.204], [-3.077, 1.776, -2.204], [-1.538, 4.441, -2.204], [0.0, 7.105, -2.204], [0.0, 1.776, -0.317], [1.538, 4.441, -0.317], [-4.615, 4.441, -0.317], [4.615, 4.441, -0.317], [-3.077, 1.776, -0.317], [-1.538, 4.441, -0.317], [0.0, 7.105, -0.317], [-4.615, 2.664, 0.307], [-3.077, 5.329, 0.307], [-1.538, 2.664, 0.307], [0.0, 5.329, 0.307], [0.0, 0.0, 0.307], [1.538, 2.664, 0.307], [3.077, 5.329, 0.307], [-4.615, 2.664, 2.2], [-3.077, 5.329, 2.2], [-1.538, 2.664, 2.2], [0.0, 5.329, 2.2], [0.0, 0.0, 2.2], [1.538, 2.664, 2.2], [3.077, 5.329, 2.2], [0.0, 1.776, 2.831], [1.538, 4.441, 2.831], [-4.615, 4.441, 2.831], [4.615, 4.441, 2.831], [-3.077, 1.776, 2.831], [-1.538, 4.441, 2.831], [0.0, 7.105, 2.831], [0.007, 1.768, 4.719], [1.538, 4.438, 4.703], [-4.611, 4.426, 4.728], [4.617, 4.448, 4.72], [-3.068, 1.784, 4.727], [-1.55, 4.442, 4.728], [-0.009, 7.1, 4.721], [-6.149, 3.536, 5.371], [3.082, 3.546, 5.311], [-3.076, 3.55, 5.402], [-1.553, 6.219, 5.372], [-1.529, 0.897, 5.369], [-0.006, 3.547, 5.308], [1.54, 6.222, 5.309], [1.538, 6.22, 7.18], [3.082, 3.546, 7.183], [-0.006, 3.546, 7.179], [-1.531, 0.904, 7.282], [-6.142, 3.532, 7.285], [-1.559, 6.213, 7.288], [-3.077, 3.548, 7.339], [3.072, 5.316, 7.77], [0.012, 5.325, 7.763], [1.531, 2.67, 7.768], [-0.004, 0.0, 7.92], [-4.615, 2.623, 7.938], [-1.504, 2.679, 7.938], [-3.109, 5.342, 7.94], [2.759, 5.309, 9.614], [0.175, 5.06, 9.605], [1.682, 2.952, 9.608], [-0.013, 0.015, 9.813], [-1.225, 3.019, 9.841], [-3.546, 5.395, 9.844], [-4.46, 2.214, 9.845], [4.334, 4.716, 11.177], [-0.143, 6.722, 11.14], [0.407, 1.883, 11.196], [-3.062, 3.538, 11.207], [1.538, 4.338, 12.537], [-5.348, 3.209, 12.826], [-2.178, 5.674, 12.834], [-1.687, 1.658, 12.827], [0.155, 6.162, 13.964], [3.772, 4.732, 14.047], [0.688, 2.218, 14.036], [-3.052, 3.522, 14.076], [3.018, 2.573, 15.475], [-0.722, 3.985, 15.486], [-0.039, -0.085, 15.378], [-3.793, 1.3, 15.503], [0.759, 2.097, 16.843], [-3.034, 3.57, 16.844], [3.789, 4.779, 16.855], [0.008, 6.215, 16.736], [-5.284, 3.041, 18.219], [-1.56, 1.691, 18.118], [-2.285, 5.818, 18.252], [1.426, 4.337, 18.21]]}, "structure_relaxed_in_r2scan": {"lattice_angstrom": [[6.153, 5.329, 0.0], [-7.692, 2.664, 0.0], [6.352, 0.848, 34.489]], "species": ["Ir", "Ir", "Ir", "Ir", "Sn", "Sn", "Sn", "Sn", "Ir", "Ir", "Ir", "Ir", "Si", "Si", "Si", "Si", "Si", "Si", "Si", "C", "C", "C", "C", "C", "C", "Si", "Si", "Si", "Si", "Si", "Si", "C", "C", "C", "C", "C", "C", "C", "Si", "Si", "Si", "Si", "Si", "Si", "Si", "Si", "C", "C", "C", "C", "C", "C", "C", "Si", "Si", "Si", "Si", "Si", "Si", "Si", "C", "C", "C", "C", "C", "C", "C", "Si", "Si", "Si", "Si", "Si", "Si", "Si", "C", "C", "C", "C", "C", "C", "C", "Si", "Si", "Si", "Si", "Si", "Si", "Si", "C", "C", "C", "C", "C", "C", "C", "Si", "Si", "Si", "Si", "Si", "Si", "Si", "C", "C", "C", "C", "C", "C", "C", "Si", "Si", "Si", "Si", "Si", "Si", "Si", "C", "C", "C", "C", "C", "C", "C", "Si", "Si", "Si", "Si", "Si", "Si", "Si", "Ir", "Ir", "Ir", "Ir", "Sn", "Sn", "Sn", "Sn", "Ir", "Ir", "Ir", "Ir", "Sn", "Sn", "Sn", "Sn", "Ir", "Ir", "Ir", "Ir", "Sn", "Sn", "Sn", "Sn"], "cartesian_positions_angstrom": [[1.268, 2.698, -15.005], [4.598, 5.334, -14.86], [0.455, 6.404, -14.833], [-2.671, 4.174, -14.848], [-3.292, 1.758, -13.959], [-0.547, 4.364, -13.351], [-6.913, 2.965, -13.467], [3.697, 3.326, -13.355], [1.279, 2.688, -12.411], [4.58, 5.807, -12.103], [1.062, 6.122, -12.101], [-3.085, 3.654, -11.942], [-4.941, 4.538, -10.731], [-3.158, 1.699, -10.652], [-1.876, 4.266, -10.035], [1.391, 4.258, -10.478], [0.025, 1.83, -10.468], [-0.13, 7.039, -10.33], [4.517, 4.371, -10.307], [-1.6, 0.932, -9.842], [1.496, 6.19, -9.844], [-6.211, 3.48, -9.76], [-1.657, 6.154, -9.713], [3.001, 3.495, -9.734], [-0.151, 3.536, -9.67], [-1.543, 0.895, -7.897], [1.537, 6.205, -7.926], [-6.144, 3.543, -7.892], [3.065, 3.528, -7.862], [-0.012, 3.538, -7.827], [-1.562, 6.225, -7.825], [3.074, 5.326, -7.285], [-0.004, 0.012, -7.254], [-4.572, 2.67, -7.326], [-1.526, 2.638, -7.2], [0.001, 5.339, -7.246], [1.537, 2.651, -7.239], [-3.085, 5.353, -7.188], [-2.977, 3.611, -7.892], [-4.597, 2.666, -5.385], [-3.08, 5.334, -5.325], [-1.538, 2.653, -5.332], [0.005, 5.335, -5.35], [-0.002, 0.005, -5.353], [1.54, 2.658, -5.349], [3.076, 5.331, -5.365], [-6.145, 3.545, -4.731], [3.071, 3.558, -4.716], [-3.075, 3.552, -4.715], [-1.534, 6.221, -4.715], [-1.54, 0.88, -4.713], [0.002, 3.554, -4.718], [1.544, 6.223, -4.731], [-6.153, 3.553, -2.831], [3.077, 3.553, -2.831], [-3.077, 3.553, -2.831], [-1.538, 6.217, -2.831], [-1.538, 0.888, -2.831], [0.0, 3.553, -2.831], [1.538, 6.217, -2.831], [0.0, 1.776, -2.204], [1.538, 4.441, -2.204], [-4.615, 4.441, -2.204], [4.615, 4.441, -2.204], [-3.077, 1.776, -2.204], [-1.538, 4.441, -2.204], [0.0, 7.105, -2.204], [0.0, 1.776, -0.317], [1.538, 4.441, -0.317], [-4.615, 4.441, -0.317], [4.615, 4.441, -0.317], [-3.077, 1.776, -0.317], [-1.538, 4.441, -0.317], [0.0, 7.105, -0.317], [-4.615, 2.664, 0.307], [-3.077, 5.329, 0.307], [-1.538, 2.664, 0.307], [0.0, 5.329, 0.307], [0.0, 0.0, 0.307], [1.538, 2.664, 0.307], [3.077, 5.329, 0.307], [-4.615, 2.664, 2.2], [-3.077, 5.329, 2.2], [-1.538, 2.664, 2.2], [0.0, 5.329, 2.2], [0.0, 0.0, 2.2], [1.538, 2.664, 2.2], [3.077, 5.329, 2.2], [0.0, 1.776, 2.831], [1.538, 4.441, 2.831], [-4.615, 4.441, 2.831], [4.615, 4.441, 2.831], [-3.077, 1.776, 2.831], [-1.538, 4.441, 2.831], [0.0, 7.105, 2.831], [0.007, 1.769, 4.72], [1.542, 4.44, 4.703], [-4.609, 4.429, 4.726], [4.622, 4.448, 4.721], [-3.065, 1.784, 4.726], [-1.547, 4.444, 4.727], [-0.005, 7.103, 4.72], [-6.145, 3.54, 5.366], [3.086, 3.548, 5.307], [-3.073, 3.552, 5.395], [-1.546, 6.218, 5.37], [-1.528, 0.897, 5.371], [-0.003, 3.549, 5.308], [1.543, 6.222, 5.306], [1.541, 6.219, 7.169], [3.088, 3.549, 7.172], [0.002, 3.544, 7.172], [-1.527, 0.904, 7.284], [-6.138, 3.536, 7.275], [-1.55, 6.214, 7.282], [-3.07, 3.55, 7.325], [3.066, 5.317, 7.773], [0.022, 5.317, 7.771], [1.544, 2.676, 7.773], [0.007, 0.002, 7.908], [-4.608, 2.62, 7.928], [-1.499, 2.685, 7.936], [-3.104, 5.345, 7.931], [2.772, 5.281, 9.619], [0.171, 5.084, 9.617], [1.687, 2.928, 9.621], [0.017, 0.019, 9.786], [-1.239, 3.022, 9.832], [-3.519, 5.416, 9.824], [-4.471, 2.223, 9.815], [4.384, 4.744, 11.15], [-0.12, 6.755, 11.148], [0.379, 1.874, 11.18], [-3.088, 3.532, 11.192], [1.463, 4.352, 12.665], [-5.348, 3.215, 12.842], [-2.258, 5.657, 12.796], [-1.732, 1.676, 12.782], [0.023, 6.206, 13.952], [3.772, 4.771, 14.019], [0.633, 2.172, 14.02], [-3.054, 3.522, 14.07], [2.99, 2.604, 15.424], [-0.721, 3.971, 15.51], [-0.092, -0.069, 15.451], [-3.842, 1.281, 15.429], [0.781, 2.103, 16.846], [-3.105, 3.555, 16.818], [3.723, 4.781, 16.857], [0.002, 6.216, 16.719], [-5.32, 3.03, 18.205], [-1.571, 1.716, 18.073], [-2.329, 5.799, 18.176], [1.382, 4.341, 18.238]]}}], "notes_on_the_results": {"notes": ["the search could add or remove atoms at the chemical potentials given, as if from a reservoir, and the interface energy includes what that gained; had the two crystals been their only source, with pure elements left over, the same cells would give 1.81 J/m², or less if those elements reacted in turn"]}, "run_times": ["structure search with the learned potential PET-MAD (154 atoms): 706 s on 16 vCPUs (Intel Xeon).", "r²SCAN relaxation in our DFT code (154 atoms): 129 s on 16 vCPUs (AMD EPYC).", "r²SCAN single point in our DFT code (154 atoms): 401 s on 16 vCPUs (AMD EPYC)."]}